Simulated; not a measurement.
{"formula": "BaCoF4", "space_group": "Cc", "property": "the electronic and static permittivities, Born charges and optical vibrations at Γ", "method": {"name": "the dielectric response, starting from the crystal as relaxed in PBE+U (U = 3.32 eV on Co)", "program": "our DFT code", "run_in": "PBE+U", "as_run": ["Our DFT code calculated the response to a field and the vibrations at Γ by perturbation theory in PBE+U, for the relaxed crystal, in its magnetic order and averaged over that order's domains."], "by_quantity": ["birefringence: PBE+U, of the electrons alone, at long wavelengths; in size", "refractive index: PBE+U, of the electrons alone, at long wavelengths"], "in_general": "Perturbation theory gives the electronic permittivity and, except in most magnets, the Born charges. Where it can't take the ground state's functional, another stands in. Harmonic vibrations give the ions' part. Against measurements, r²SCAN's electronic permittivity was typically 5% off (HSE06's 2%), at worst 31% high or 66% low, and the top frequency 3%. Across 120 crystals, r²SCAN's static permittivity was typically 4% off below 20, and 21% above. Our DFT code gives the electrons' response and force constants. A repeat uses VASP. Our own scripts take slopes where runs give only forces or Berry phases, impose symmetry and sum rules, find the modes, and apply Gonze and Lee's formulas."}, "notes": ["Our DFT code calculated the response to a field and the vibrations at Γ by perturbation theory in PBE+U, for the relaxed crystal, in its magnetic order and averaged over that order's domains."], "structure": {"cell": {"a": 4.223, "b": 14.981, "c": 5.963, "beta": 90.04}, "sites": [["Ba", "4a", 0, 0.1497, 0], ["Co", "4a", 0.0022, 0.4142, 0.9523], ["F", "4a", 0.0006, 0.3385, 0.2332], ["F", "4a", 0.0026, 0.0794, 0.4375], ["F", "4a", 0.0069, 0.4687, 0.6266], ["F", "4a", 0.4979, 0.1999, 0.2611]], "relaxed_in": "PBE+U (U = 3.32 eV on Co)", "starting_structure": "a measured one from the Crystallography Open Database"}, "values": {"electronic_permittivity": 2.53, "static_permittivity": 13.4, "refractive_index": 1.592, "birefringence": 0.053, "lowest_optical_vibration_at_Γ_in_cm⁻¹": 44, "highest_vibration_at_Γ_without_the_longitudinal_shift_in_cm⁻¹": 442, "highest_vibration_at_Γ_with_the_longitudinal_shift_in_cm⁻¹": 459}, "notes_on_the_results": {"notes": ["Electronic permittivity ε∞, with the ions held: 2.44 along b, and from 2.55 to 2.61 in the plane of a and c, with a mean of 2.53. Well below the gap and above the vibrations, the mean gives a refractive index of 1.592, and the birefringence is 0.053.", "Born charges in e, as means over directions: Ba +2.67 (principal values +2.30, +2.81 and +2.88), Co +2.23, F1 −1.24 (principal values −1.55, −1.23 and −0.95), F2 −1.21 (principal values −1.84, −1.02 and −0.77), F3 −1.19 (principal values −1.67, −0.96 and −0.94), F4 −1.25 (principal values −1.46, −1.19 and −1.11).", "Static permittivity, with the ions free and the cell held: 21.2 along b, and from 9.41 to 9.50 in the plane of a and c, with a mean of 13.4. Of the 10.8 that the ions add to the mean, 4.76 comes from the vibration at 44 cm⁻¹ (kinetic energy 57% Ba and 34% F). The polar vibrations' mean frequency, weighted by what each adds and taken over inverse squares, is 61 cm⁻¹.", "Optical vibrations at Γ, without the longitudinal shift, run from 44 to 442 cm⁻¹, and number 33. The lowest one's kinetic energy is 57% Ba and 34% F, and the highest one's 97% F. With the field that a long polar wave brings, the highest frequency in any direction is 459 cm⁻¹, and that vibration's kinetic energy is 84% F and 15% Co."]}, "run_times": {"this_calculation": ["Our DFT code, PBE+U DFPT Γ-point phonons, permittivity and Born charges with their ground state (24 atoms, 24 k-points, spin-polarised): 58 min on 16 vCPUs (AMD EPYC)."]}}